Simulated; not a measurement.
{"formula": "Mg2Pt", "space_group": "I4/mcm", "property": "surface energy and work function", "of": {"face": "(1 0 0)", "termination": "half a plane of Pt, with Mg at 1.15 Å beneath it as cut"}, "method": {"name": "r²SCAN on a slab", "program": "dft", "known_error": "In our r²SCAN tests, work functions were 0.2 eV too low on average and up to 0.7 (37 faces of 16 crystals), and five elements' mean surface energies within 21% of measurement; compounds' are untested."}, "notes": ["The surface stress is rough: in our test on one face of a metal, it went from 0.8 to 1.9 N/m with the mesh and the thickness.", "The cut leaves half of one plane on each side, and a face that ends in a whole plane can have very different values.", "The cut breaks 22.5 Mg–Pt (2.71 Å) and 16.8 Mg–Mg (3.27 Å) bonds per nm², for the two new faces together.", "The slab is bare and stoichiometric. A learned potential (PET-OMat) chose its cut and starting positions, from which r²SCAN relaxed it. A reconstruction may have been missed, and no other thickness was tried.", "The values leave out spin–orbit coupling."], "structure": {"cell": {"a": 6.314, "c": 5.643}, "sites": [["Mg", "8h", 0.1829, 0.6829, 0], ["Pt", "4a", 0, 0, 0.25]], "relaxed_in": "r²SCAN", "starting_structure": "a calculated one from the Materials Project", "slab": {"atoms": 60, "thickness_A": 15.8, "surface_cell": {"a": 5.64, "b": 12.63, "gamma": 90.0}}}, "values": {"surface_energy_J_per_m2": 1.33, "work_function_eV": 3.96, "tensile_surface_stress_averaged_over_directions_N_per_m": 0.6, "outer_atoms_move_out_from_slab_middle_A": {"Pt": -0.18}}, "ground_state": {"method": "r²SCAN", "program": "dft", "energy_above_hull_meV_per_atom": 0, "magnetic_order": "none"}, "notes_on_the_results": {"notes": ["Another cut of this face gives 1.34 J/m², as the mean of its two sides."]}, "run_times": {"this_property": ["The learned potential PET-OMat, first guess at the structure, which DFT may not use (6 atoms): 14 s on 4 vCPUs (Intel Xeon).", "The learned potential PET-OMat, screening and relaxations of candidate slabs, 3 runs (at most 112 atoms): from 39 s (1 face) to 1.7 min (12 faces) on 16 vCPUs, summing to 3.1 min.", "r²SCAN relaxation in a fixed cell (18 atoms, 49 k-points, cell with vacuum, 4 steps): 56 s on 4 vCPUs (AMD EPYC).", "r²SCAN relaxation in a fixed cell (36 atoms, 28 k-points, cell with vacuum, 4 steps): 4 s on one H100 GPU.", "r²SCAN relaxation in a fixed cell, 3 runs (cell with vacuum, 4 steps): from 27 s (24 atoms, 49 k-points) to 66 s (60 atoms, 21 k-points) on 16 vCPUs (AMD EPYC), summing to 2.3 min.", "r²SCAN single point, 5 runs: from 22 s (6 atoms, 1,815 k-points) to 2.7 min (12 atoms, 990 k-points) on 4 vCPUs, summing to 6.0 min.", "r²SCAN single point, 5 runs: from 35 s (30 atoms, 90 k-points, cell with vacuum) to 74 s (60 atoms, 50 k-points, cell with vacuum) on 16 vCPUs (AMD EPYC), summing to 4.0 min.", "Together these used 3.0 vCPU-hours and 4 s of an H100.", "These runs were for 5 cuts of its faces together."]}}